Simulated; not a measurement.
{"material": "amorphous Hf₀.₉Ca₀.₁O₁.₉ on Si", "family": "amorphous insulators on silicon, germanium and other cubic channels", "design": {"channel": "Si", "host": "Hf", "guest": "Ca", "share": 0.1, "nitrogen": 0}, "what": "one periodic stack of amorphous Hf₀.₉Ca₀.₁O₁.₉ and Si(001), with two interfaces", "formula": "Ca4Hf35O90Si88", "method": "A stack is periodic, with two abrupt interfaces on Si(001), and has no native oxide, interlayer, hydrogen or fixed charge. The insulator has just enough extra anions to take the electrons of the faces' cut bonds. The insulator was melted and quenched between the faces by the learned potential PET-MAD, with every mass set to 25 u, under restraints that keep the channel whole, its back bonds free of anions, the anions apart and the film unpolarised. Then r²SCAN relaxed it for up to about eight steps at one k-point, with the channel's inner planes held, and lined up the two sides by the potentials at their atoms. The insulator's edges are medians over 6 cells of the glass alone, which PET-MAD quenched and r²SCAN relaxed. They are from PBE0 with 1/ε∞ of exact exchange, in one snapshot of PET-MAD's zero-point and 300 K vibrations. The channel's edges are HSE06's at r²SCAN's lattice, with the valence edge raised as spin–orbit coupling raises r²SCAN's. The code is our DFT code, but for the channel's lattice and spin–orbit shift and the glass's ε∞, which are VASP's.", "check_against_measurements": {"summary": "This method failed its check, against internal photoemission from one group on 12 channels and photoemission from seven groups on silicon. Between channels, a change in the insulator's conduction edge over the channel's valence edge was 0.68 eV off (root mean square), where 0.5 was allowed and predicting no change gives 0.70. A change of insulator was 0.69 eV off for electrons, against 0.64, and 0.87 for holes, against 0.92. Without silica, both were about twice as far off as predicting no change. Against internal photoemission, the conduction edges of insulators other than silica lay 0.5 eV too low on silicon, on average, and 0.5 eV too high on germanium. Barriers for holes were 0.7 eV too high on average, and Al₂O₃'s and HfO₂'s on silicon 0.9 to 2.3 eV too high. Nine of the alloy channels weren't compared, SiGe among them. The channel's gap, which the barrier for electrons subtracts, is unchecked, as are the density, the permittivity and the bonds.", "properties": {}}, "caveats": ["The potential feels no long-range field, and it sets where the ions near the interface end up, and so the interface's dipole. Melting eight pairs again in r²SCAN moved their mean barriers by up to 0.7 eV, and the standard errors leave that out.", "A stack has a gap if r²SCAN gives it over 0.3 eV at its one k-point. The others are averaged in, and the mean is unsound if they are the majority.", "By our own rule, a cell is partly crystallised if its cations' strongest Bragg peak is over half a perfect crystal's. Glassy ones have 0.15 to 0.4 of it, and some lie between.", "The hybrid's gaps of these glasses can miss those of real films by about 2 eV either way. Silica's is 9.9 eV against a measured 8.9 (Afanas'ev and Stesmans, 2000)."], "against_photoemission": "This very pair wasn't compared. In the check's HfO₂ on Si, the insulator's conduction edge over the channel's valence edge is 0.65 eV below the median of 3 series of measurements (whose values span 0.1 eV), and the barrier for holes is 1.12 eV above the median of 6 series of measurements (whose values span 0.6 eV). In the check's Hf₀.₉Si₀.₁O₂ on Si, the insulator's conduction edge over the channel's valence edge is 0.25 eV below one group's measured value, and the barrier for holes is 0.63 eV above one group's measured value. This design may miss by another amount.", "this_stack": {"electron_barrier_ev": 1.391, "hole_barrier_ev": 3.728, "r2scan_gap_at_one_k_point_ev": 1.005}, "mean_of_all_stacks": {"electron_barrier_ev": 1.616, "hole_barrier_ev": 3.502, "percent_with_a_gap": 100.0}, "partly_crystallised": false, "strongest_bragg_peak_of_the_cations": 0.287, "mean_atom_of_the_channel_faces": {"bonds_to_insulator_anions": 2.062, "bonds_to_insulator_cations": 0.0, "bonds_along_the_face": 0.0, "share_with_under_four_bonds": 0.0}, "largest_force_left_ev_angstrom": 0.085, "quench_ps": 13.8, "structure_from_learned_potential": {"lattice_angstrom": [[10.88, 0.0, 0.0], [0.0, 10.88, 0.0], [0.0, 0.0, 30.185]], "sites_fractional": [["Si", 0.9786, 0.9744, 0.4493], ["Si", 0.2665, 0.2775, 0.455], ["Si", 0.0351, 0.5605, 0.4601], ["Si", 0.2497, 0.7446, 0.4412], ["Si", 0.4427, 0.9528, 0.4552], ["Si", 0.7779, 0.2426, 0.4552], ["Si", 0.4886, 0.4706, 0.4599], ["Si", 0.7754, 0.7653, 0.4565], ["Si", 0.123, 0.3896, 0.4122], ["Si", 0.3673, 0.1216, 0.4104], ["Si", 0.1217, 0.8751, 0.402], ["Si", 0.3854, 0.6112, 0.4069], ["Si", 0.6411, 0.3756, 0.4125], ["Si", 0.8754, 0.1169, 0.4035], ["Si", 0.6165, 0.8677, 0.4133], ["Si", 0.8819, 0.6322, 0.4079], ["Si", 0.0026, 0.2543, 0.3633], ["Si", 0.2492, 0.0042, 0.3603], ["Si", 0.9984, 0.7498, 0.3587], ["Si", 0.2495, 0.4982, 0.3616], ["Si", 0.505, 0.2491, 0.3653], ["Si", 0.7407, 0.994, 0.3624], ["Si", 0.5025, 0.7461, 0.3624], ["Si", 0.7533, 0.5026, 0.3633], ["Si", 0.125, 0.125, 0.3154], ["Si", 0.375, 0.375, 0.3154], ["Si", 0.125, 0.625, 0.3154], ["Si", 0.375, 0.875, 0.3154], ["Si", 0.625, 0.125, 0.3154], ["Si", 0.875, 0.375, 0.3154], ["Si", 0.625, 0.625, 0.3154], ["Si", 0.875, 0.875, 0.3154], ["Si", 0.0, 0.0, 0.2703], ["Si", 0.25, 0.25, 0.2703], ["Si", 0.0, 0.5, 0.2703], ["Si", 0.25, 0.75, 0.2703], ["Si", 0.5, 0.0, 0.2703], ["Si", 0.75, 0.25, 0.2703], ["Si", 0.5, 0.5, 0.2703], ["Si", 0.75, 0.75, 0.2703], ["Si", 0.125, 0.375, 0.2253], ["Si", 0.375, 0.125, 0.2253], ["Si", 0.125, 0.875, 0.2253], ["Si", 0.375, 0.625, 0.2253], ["Si", 0.625, 0.375, 0.2253], ["Si", 0.875, 0.125, 0.2253], ["Si", 0.625, 0.875, 0.2253], ["Si", 0.875, 0.625, 0.2253], ["Si", 0.0, 0.25, 0.1802], ["Si", 0.25, 0.0, 0.1802], ["Si", 0.0, 0.75, 0.1802], ["Si", 0.25, 0.5, 0.1802], ["Si", 0.5, 0.25, 0.1802], ["Si", 0.75, 0.0, 0.1802], ["Si", 0.5, 0.75, 0.1802], ["Si", 0.75, 0.5, 0.1802], ["Si", 0.125, 0.125, 0.1352], ["Si", 0.375, 0.375, 0.1352], ["Si", 0.125, 0.625, 0.1352], ["Si", 0.375, 0.875, 0.1352], ["Si", 0.625, 0.125, 0.1352], ["Si", 0.875, 0.375, 0.1352], ["Si", 0.625, 0.625, 0.1352], ["Si", 0.875, 0.875, 0.1352], ["Si", 0.9946, 0.0051, 0.0906], ["Si", 0.25, 0.2505, 0.0896], ["Si", 0.9999, 0.4969, 0.0903], ["Si", 0.2545, 0.7532, 0.0893], ["Si", 0.5116, 0.9888, 0.0908], ["Si", 0.7456, 0.2561, 0.0895], ["Si", 0.5008, 0.4998, 0.0883], ["Si", 0.7519, 0.752, 0.0877], ["Si", 0.1165, 0.3686, 0.0435], ["Si", 0.3935, 0.1255, 0.0518], ["Si", 0.1305, 0.8909, 0.0481], ["Si", 0.3858, 0.6335, 0.0428], ["Si", 0.631, 0.3841, 0.0407], ["Si", 0.8727, 0.1343, 0.0453], ["Si", 0.6318, 0.875, 0.0379], ["Si", 0.8803, 0.6241, 0.0446], ["Si", 0.9607, 0.2738, 0.9932], ["Si", 0.2687, 0.0162, 0.0059], ["Si", 0.0322, 0.7366, 0.0068], ["Si", 0.23, 0.5224, 0.0082], ["Si", 0.5234, 0.2283, 0.0027], ["Si", 0.7397, 0.0321, 0.9969], ["Si", 0.5382, 0.7199, 0.991], ["Si", 0.7615, 0.5074, 0.9933], ["O", 0.7343, 0.8103, 0.9159], ["O", 0.122, 0.2829, 0.8133], ["O", 0.4587, 0.2225, 0.8487], ["O", 0.4437, 0.2507, 0.9564], ["O", 0.5317, 0.513, 0.5097], ["Hf", 0.4997, 0.1637, 0.7398], ["O", 0.3417, 0.401, 0.8838], ["O", 0.6799, 0.646, 0.5971], ["O", 0.6322, 0.6942, 0.7969], ["Hf", 0.589, 0.1068, 0.5343], ["O", 0.0096, 0.2647, 0.6542], ["O", 0.821, 0.003, 0.9533], ["O", 0.268, 0.081, 0.6292], ["Hf", 0.099, 0.1041, 0.6476], ["O", 0.6946, 0.8852, 0.8359], ["O", 0.9663, 0.5772, 0.607], ["Hf", 0.8834, 0.3375, 0.6094], ["O", 0.6425, 0.6145, 0.9902], ["O", 0.8919, 0.8052, 0.5845], ["O", 0.7322, 0.0051, 0.5486], ["O", 0.9357, 0.3377, 0.7568], ["O", 0.9726, 0.5529, 0.5092], ["O", 0.1884, 0.9011, 0.8865], ["Hf", 0.02, 0.2294, 0.8725], ["O", 0.4178, 0.544, 0.8021], ["Hf", 0.7646, 0.2305, 0.7815], ["O", 0.5832, 0.406, 0.6387], ["Hf", 0.888, 0.6922, 0.9139], ["O", 0.1367, 0.634, 0.9916], ["O", 0.5076, 0.444, 0.7311], ["O", 0.8769, 0.8737, 0.4664], ["O", 0.619, 0.3457, 0.8996], ["O", 0.1972, 0.243, 0.5014], ["Hf", 0.5568, 0.1669, 0.9033], ["O", 0.5519, 0.2852, 0.5658], ["O", 0.1571, 0.4672, 0.7494], ["O", 0.8314, 0.4321, 0.6649], ["O", 0.1458, 0.0526, 0.8003], ["O", 0.7849, 0.634, 0.8578], ["Hf", 0.3146, 0.6935, 0.8229], ["O", 0.9218, 0.5995, 0.7832], ["O", 0.7486, 0.9315, 0.6522], ["O", 0.4162, 0.5727, 0.6004], ["O", 0.1544, 0.6545, 0.4702], ["O", 0.6778, 0.3701, 0.8154], ["Hf", 0.1984, 0.5341, 0.9005], ["O", 0.4711, 0.0046, 0.5046], ["Hf", 0.5581, 0.9101, 0.7862], ["Hf", 0.0294, 0.1705, 0.762], ["Hf", 0.6686, 0.4369, 0.6936], ["O", 0.4205, 0.7813, 0.7667], ["O", 0.4841, 0.9888, 0.7181], ["Hf", 0.5687, 0.492, 0.5735], ["O", 0.9227, 0.8165, 0.8575], ["O", 0.7668, 0.4471, 0.5675], ["Hf", 0.0764, 0.9083, 0.8349], ["O", 0.5105, 0.8106, 0.6439], ["Hf", 0.8042, 0.968, 0.886], ["O", 0.3112, 0.9032, 0.9743], ["Hf", 0.2929, 0.1709, 0.8192], ["Hf", 0.4899, 0.4124, 0.8468], ["Hf", 0.4181, 0.9941, 0.6522], ["Hf", 0.8452, 0.6121, 0.5529], ["O", 0.2959, 0.8638, 0.672], ["O", 0.6335, 0.0969, 0.7823], ["O", 0.9195, 0.388, 0.8547], ["Ca", 0.263, 0.9248, 0.7435], ["O", 0.5736, 0.5546, 0.8754], ["Hf", 0.2638, 0.2738, 0.9324], ["O", 0.6665, 0.1815, 0.4833], ["Hf", 0.0369, 0.4664, 0.8011], ["Hf", 0.0322, 0.2008, 0.524], ["Hf", 0.611, 0.7327, 0.8741], ["Hf", 0.3122, 0.4291, 0.7187], ["Hf", 0.7524, 0.4519, 0.8749], ["O", 0.1849, 0.7986, 0.7988], ["O", 0.5037, 0.7564, 0.9389], ["O", 0.7126, 0.1181, 0.878], ["O", 0.178, 0.6816, 0.6275], ["O", 0.2116, 0.1647, 0.8814], ["O", 0.5294, 0.0591, 0.6015], ["O", 0.1154, 0.3647, 0.9073], ["O", 0.1351, 0.0995, 0.7136], ["O", 0.3413, 0.8436, 0.467], ["O", 0.975, 0.7974, 0.9614], ["O", 0.7952, 0.5372, 0.937], ["Ca", 0.0215, 0.4399, 0.6935], ["O", 0.6672, 0.2664, 0.7225], ["O", 0.4655, 0.1838, 0.6743], ["O", 0.4568, 0.0162, 0.9065], ["O", 0.9954, 0.9425, 0.655], ["O", 0.9839, 0.2075, 0.9452], ["O", 0.2132, 0.128, 0.9742], ["O", 0.4583, 0.8187, 0.8483], ["O", 0.8759, 0.7393, 0.6804], ["O", 0.9954, 0.0974, 0.5836], ["O", 0.8728, 0.1006, 0.7337], ["O", 0.8613, 0.3826, 0.9899], ["Hf", 0.3529, 0.6969, 0.6475], ["O", 0.9804, 0.0377, 0.8802], ["Hf", 0.8225, 0.7474, 0.7984], ["O", 0.2282, 0.415, 0.6635], ["Hf", 0.5894, 0.22, 0.6257], ["O", 0.0375, 0.608, 0.9028], ["O", 0.3609, 0.6116, 0.7055], ["O", 0.3816, 0.3667, 0.4698], ["O", 0.1788, 0.5541, 0.8329], ["O", 0.7704, 0.1868, 0.6159], ["Hf", 0.0027, 0.7457, 0.6327], ["Ca", 0.052, 0.9988, 0.9478], ["Ca", 0.1749, 0.4853, 0.5931], ["O", 0.0299, 0.3423, 0.5696], ["O", 0.628, 0.1316, 0.9787], ["O", 0.6447, 0.6264, 0.6996], ["O", 0.3082, 0.6825, 0.89], ["O", 0.9469, 0.8718, 0.7712], ["O", 0.8916, 0.2701, 0.4903], ["O", 0.2731, 0.4573, 0.9618], ["Hf", 0.5154, 0.6271, 0.7504], ["O", 0.7529, 0.6968, 0.5038], ["O", 0.7135, 0.8607, 0.7455], ["Hf", 0.8451, 0.9914, 0.5966], ["O", 0.0323, 0.0377, 0.4935], ["Hf", 0.3584, 0.8663, 0.9117], ["Hf", 0.8632, 0.9253, 0.713], ["Hf", 0.6857, 0.7521, 0.6501], ["O", 0.9072, 0.1619, 0.8166], ["O", 0.3503, 0.2679, 0.7617], ["O", 0.4001, 0.0383, 0.7922]]}, "structure_after_r2scan": {"lattice_angstrom": [[10.88, 0.0, 0.0], [0.0, 10.88, 0.0], [0.0, 0.0, 30.185]], "sites_fractional": [["Si", 0.9776, 0.9726, 0.447], ["Si", 0.2638, 0.2753, 0.4527], ["Si", 0.0327, 0.5591, 0.4571], ["Si", 0.2485, 0.7429, 0.4388], ["Si", 0.4408, 0.9524, 0.4526], ["Si", 0.7736, 0.2405, 0.4536], ["Si", 0.4859, 0.469, 0.4577], ["Si", 0.7738, 0.7647, 0.4534], ["Si", 0.1208, 0.3884, 0.4113], ["Si", 0.3659, 0.1206, 0.4093], ["Si", 0.1213, 0.8748, 0.4007], ["Si", 0.3851, 0.6094, 0.4058], ["Si", 0.6405, 0.3759, 0.4121], ["Si", 0.8731, 0.1154, 0.4026], ["Si", 0.6144, 0.8676, 0.4124], ["Si", 0.8806, 0.6313, 0.4063], ["Si", 0.0011, 0.2531, 0.3627], ["Si", 0.2488, 0.0034, 0.3594], ["Si", 0.998, 0.7496, 0.3579], ["Si", 0.2484, 0.4973, 0.3608], ["Si", 0.5046, 0.2487, 0.3649], ["Si", 0.7396, 0.9924, 0.3615], ["Si", 0.5015, 0.7454, 0.3616], ["Si", 0.7525, 0.5016, 0.3624], ["Si", 0.125, 0.125, 0.3154], ["Si", 0.375, 0.375, 0.3154], ["Si", 0.125, 0.625, 0.3154], ["Si", 0.375, 0.875, 0.3154], ["Si", 0.625, 0.125, 0.3154], ["Si", 0.875, 0.375, 0.3154], ["Si", 0.625, 0.625, 0.3154], ["Si", 0.875, 0.875, 0.3154], ["Si", 0.0, 0.0, 0.2703], ["Si", 0.25, 0.25, 0.2703], ["Si", 0.0, 0.5, 0.2703], ["Si", 0.25, 0.75, 0.2703], ["Si", 0.5, 0.0, 0.2703], ["Si", 0.75, 0.25, 0.2703], ["Si", 0.5, 0.5, 0.2703], ["Si", 0.75, 0.75, 0.2703], ["Si", 0.125, 0.375, 0.2253], ["Si", 0.375, 0.125, 0.2253], ["Si", 0.125, 0.875, 0.2253], ["Si", 0.375, 0.625, 0.2253], ["Si", 0.625, 0.375, 0.2253], ["Si", 0.875, 0.125, 0.2253], ["Si", 0.625, 0.875, 0.2253], ["Si", 0.875, 0.625, 0.2253], ["Si", 0.0, 0.25, 0.1802], ["Si", 0.25, 0.0, 0.1802], ["Si", 0.0, 0.75, 0.1802], ["Si", 0.25, 0.5, 0.1802], ["Si", 0.5, 0.25, 0.1802], ["Si", 0.75, 0.0, 0.1802], ["Si", 0.5, 0.75, 0.1802], ["Si", 0.75, 0.5, 0.1802], ["Si", 0.125, 0.125, 0.1352], ["Si", 0.375, 0.375, 0.1352], ["Si", 0.125, 0.625, 0.1352], ["Si", 0.375, 0.875, 0.1352], ["Si", 0.625, 0.125, 0.1352], ["Si", 0.875, 0.375, 0.1352], ["Si", 0.625, 0.625, 0.1352], ["Si", 0.875, 0.875, 0.1352], ["Si", 0.9954, 0.003, 0.0898], ["Si", 0.2483, 0.2515, 0.0896], ["Si", 0.9984, 0.4973, 0.09], ["Si", 0.2548, 0.752, 0.0891], ["Si", 0.5104, 0.9896, 0.0905], ["Si", 0.7451, 0.2554, 0.0892], ["Si", 0.4999, 0.4999, 0.0879], ["Si", 0.7523, 0.7517, 0.0869], ["Si", 0.1149, 0.3687, 0.0426], ["Si", 0.3894, 0.125, 0.0517], ["Si", 0.1291, 0.8852, 0.0465], ["Si", 0.3836, 0.6324, 0.0414], ["Si", 0.6279, 0.3818, 0.0397], ["Si", 0.8711, 0.1322, 0.0445], ["Si", 0.6289, 0.874, 0.037], ["Si", 0.8796, 0.6227, 0.0431], ["Si", 0.9581, 0.274, 0.9934], ["Si", 0.2681, 0.012, 0.0057], ["Si", 0.0324, 0.7312, 0.0039], ["Si", 0.2282, 0.5212, 0.007], ["Si", 0.5176, 0.2261, 0.0018], ["Si", 0.7343, 0.0321, 0.9963], ["Si", 0.537, 0.718, 0.9904], ["Si", 0.7584, 0.5046, 0.9923], ["O", 0.7311, 0.8092, 0.9143], ["O", 0.1136, 0.2777, 0.8128], ["O", 0.4522, 0.2208, 0.8472], ["O", 0.4367, 0.2478, 0.9552], ["O", 0.5265, 0.5115, 0.508], ["Hf", 0.4911, 0.1625, 0.739], ["O", 0.3315, 0.3992, 0.8828], ["O", 0.6731, 0.6453, 0.5941], ["O", 0.6298, 0.6871, 0.7939], ["Hf", 0.5839, 0.1055, 0.5329], ["O", 0.0027, 0.2616, 0.6516], ["O", 0.8135, 0.0032, 0.9518], ["O", 0.2601, 0.0783, 0.6286], ["Hf", 0.0909, 0.1005, 0.6467], ["O", 0.6881, 0.8813, 0.8342], ["O", 0.9599, 0.5731, 0.6045], ["Hf", 0.876, 0.3387, 0.6072], ["O", 0.6401, 0.6119, 0.9872], ["O", 0.8896, 0.8023, 0.5809], ["O", 0.7281, 0.0034, 0.5462], ["O", 0.9283, 0.3307, 0.7568], ["O", 0.9696, 0.5519, 0.5066], ["O", 0.1835, 0.9009, 0.8905], ["Hf", 0.0138, 0.2274, 0.8734], ["O", 0.41, 0.5385, 0.8], ["Hf", 0.7568, 0.226, 0.7813], ["O", 0.5811, 0.4031, 0.6375], ["Hf", 0.8808, 0.6881, 0.9137], ["O", 0.1351, 0.6286, 0.9842], ["O", 0.4995, 0.4405, 0.7289], ["O", 0.8759, 0.8718, 0.4638], ["O", 0.61, 0.3443, 0.8975], ["O", 0.1935, 0.2416, 0.4992], ["Hf", 0.5496, 0.165, 0.9027], ["O", 0.5435, 0.284, 0.5647], ["O", 0.1472, 0.4651, 0.7492], ["O", 0.8245, 0.43, 0.6635], ["O", 0.1387, 0.0465, 0.8007], ["O", 0.7778, 0.633, 0.8568], ["Hf", 0.309, 0.6875, 0.8231], ["O", 0.9159, 0.5936, 0.783], ["O", 0.7384, 0.928, 0.6485], ["O", 0.4102, 0.5687, 0.5998], ["O", 0.1512, 0.6539, 0.4671], ["O", 0.6708, 0.3679, 0.8135], ["Hf", 0.189, 0.5352, 0.9023], ["O", 0.4688, 0.0046, 0.5021], ["Hf", 0.5503, 0.9088, 0.7853], ["Hf", 0.0195, 0.1623, 0.7626], ["Hf", 0.6626, 0.4348, 0.6928], ["O", 0.4134, 0.7778, 0.7657], ["O", 0.4748, 0.9874, 0.717], ["Hf", 0.5623, 0.4894, 0.5719], ["O", 0.9162, 0.8174, 0.8549], ["O", 0.7606, 0.4457, 0.5649], ["Hf", 0.0761, 0.9067, 0.8393], ["O", 0.5002, 0.8086, 0.6408], ["Hf", 0.7991, 0.9673, 0.8848], ["O", 0.3238, 0.9022, 0.9752], ["Hf", 0.2857, 0.1687, 0.819], ["Hf", 0.4796, 0.4103, 0.8466], ["Hf", 0.411, 0.991, 0.6515], ["Hf", 0.8407, 0.6108, 0.5496], ["O", 0.288, 0.861, 0.6714], ["O", 0.6243, 0.0933, 0.7811], ["O", 0.9099, 0.3812, 0.8537], ["Ca", 0.2528, 0.9193, 0.7436], ["O", 0.5672, 0.5535, 0.8727], ["Hf", 0.2541, 0.272, 0.9336], ["O", 0.6612, 0.1808, 0.4819], ["Hf", 0.0323, 0.4625, 0.8023], ["Hf", 0.0289, 0.198, 0.5221], ["Hf", 0.6056, 0.7309, 0.8735], ["Hf", 0.3035, 0.4282, 0.7188], ["Hf", 0.7437, 0.4504, 0.8729], ["O", 0.1798, 0.7965, 0.8015], ["O", 0.5019, 0.7529, 0.9377], ["O", 0.7044, 0.1153, 0.8766], ["O", 0.1699, 0.6798, 0.6259], ["O", 0.2058, 0.1653, 0.8812], ["O", 0.5215, 0.0571, 0.6001], ["O", 0.1075, 0.3659, 0.9064], ["O", 0.1237, 0.0937, 0.713], ["O", 0.3398, 0.8427, 0.4643], ["O", 0.9723, 0.7941, 0.959], ["O", 0.7906, 0.5327, 0.9351], ["Ca", 0.0117, 0.4306, 0.694], ["O", 0.6602, 0.264, 0.722], ["O", 0.4598, 0.1817, 0.6733], ["O", 0.4507, 0.0138, 0.9016], ["O", 0.9857, 0.9394, 0.653], ["O", 0.983, 0.2073, 0.9451], ["O", 0.209, 0.1198, 0.9729], ["O", 0.4523, 0.8127, 0.8474], ["O", 0.8637, 0.735, 0.6769], ["O", 0.9912, 0.0929, 0.5816], ["O", 0.8637, 0.0952, 0.7328], ["O", 0.8559, 0.3789, 0.9869], ["Hf", 0.3436, 0.6941, 0.6465], ["O", 0.9762, 0.036, 0.8817], ["Hf", 0.8179, 0.7434, 0.7972], ["O", 0.2201, 0.4124, 0.6637], ["Hf", 0.5823, 0.2175, 0.6243], ["O", 0.0271, 0.6078, 0.8955], ["O", 0.3516, 0.6099, 0.7045], ["O", 0.3792, 0.3648, 0.467], ["O", 0.1769, 0.5472, 0.8331], ["O", 0.7634, 0.1865, 0.6127], ["Hf", 0.9936, 0.7415, 0.6305], ["Ca", 0.0378, 0.0004, 0.9522], ["Ca", 0.1676, 0.4815, 0.5926], ["O", 0.023, 0.3402, 0.5678], ["O", 0.6224, 0.1305, 0.9769], ["O", 0.6331, 0.6237, 0.6967], ["O", 0.3003, 0.6818, 0.8899], ["O", 0.9384, 0.8604, 0.7657], ["O", 0.8881, 0.2678, 0.4885], ["O", 0.2722, 0.4534, 0.9609], ["Hf", 0.5081, 0.6241, 0.7493], ["O", 0.7495, 0.6944, 0.5004], ["O", 0.6994, 0.8612, 0.7427], ["Hf", 0.8402, 0.9881, 0.5942], ["O", 0.031, 0.0367, 0.4911], ["Hf", 0.3563, 0.8639, 0.9124], ["Hf", 0.8512, 0.9211, 0.711], ["Hf", 0.675, 0.7488, 0.6475], ["O", 0.8982, 0.152, 0.8164], ["O", 0.3402, 0.2645, 0.7608], ["O", 0.3911, 0.0357, 0.7911]]}, "definitions": "The barrier for holes is the channel's valence edge less the insulator's, and that for electrons is the insulator's conduction edge less the channel's. By our own rule, the glass's valence edge passes over one filled level for every 20 anions, which in oxides usually puts it 0.2 to 0.7 eV under the highest, and with nitrogen can put it further. Its conduction edge passes over up to as many empty levels that are spread over fewer than ten atoms.", "run_times": ["r²SCAN and HSE06 on the channel's crystal in our DFT code (8 atoms): 26 s on 16 vCPUs (Intel Xeon).", "melt, quench and vibrations of the glass with PET-MAD, 6 runs (99 atoms): 1,165 to 2,119 s each on 4 vCPUs (AMD EPYC, Intel Xeon).", "r²SCAN relaxation of the glass in our DFT code, 6 runs (99 atoms): 106 to 568 s each on 16 vCPUs (AMD EPYC, Intel Xeon).", "levels of the glass in our DFT code, once with HSE06 and twice with dielectric-dependent PBE0, 6 runs (99 atoms): 459 to 1,024 s each on 16 vCPUs (AMD EPYC, Intel Xeon).", "melt and quench of the insulator on the channel with PET-MAD, 10 runs (217 atoms): 577 to 1,484 s each on 16 vCPUs (AMD EPYC, Intel Xeon).", "r²SCAN relaxation of the stack in our DFT code, 10 runs (217 atoms): 171 to 624 s each on 16 vCPUs (AMD EPYC, Intel Xeon)."]}